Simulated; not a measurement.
{"formula": "LaAuPb", "space_group": "P6_3/mmc", "property": "electric field gradients and quadrupole couplings", "method": {"name": "r²SCAN", "program": "dft", "known_error": "These runs use's own PAW data, which differ from the ground state's."}, "notes": ["The gradients are for atoms at rest. Vzz is the tensor's principal value of largest size. A coupling is the size of eQVzz/h, for the isotope's tabulated quadrupole moment Q (Stone, IAEA, INDC(NDS)-0833, 2021).", "Spin–orbit coupling is left out, which can move the gradients at and beside Au and Pb. In our tests it moved some heavy elements' by next to nothing, and Bi's in Bi₂Se₃ by over half.", "We haven't compared a gradient at Pb with measurement, so the known error doesn't cover it.", "The remaining notes are on the crystal's structure and ground state.", "A real form can lie above another if it is made at high pressure or temperature. DFT can also misrank two forms, as r²SCAN puts rutile above anatase, and hcp Co above bcc."], "caution": "Some of these results are doubtful; see the notes after them.", "values": {"sites": {"La": {"Vzz_1e21_V_per_m2": 1.66, "asymmetry": 0.0, "isotope": "139La", "quadrupole_coupling_size_MHz": 8.27, "highest_NQR_line_MHz": 1.77}, "Au": {"Vzz_1e21_V_per_m2": 26.1, "asymmetry": 0.0, "Vzz_axis": "along c", "isotope": "197Au", "quadrupole_coupling_size_MHz": 346, "highest_NQR_line_MHz": 173}, "Pb": {"Vzz_1e21_V_per_m2": -21.6, "asymmetry": 0.0}}}, "structure": {"cell": {"a": 4.831, "c": 8.248}, "sites": [["La", "2a", 0, 0, 0], ["Au", "2c", "1/3", "2/3", 0.25], ["Pb", "2d", "1/3", "2/3", 0.75]], "relaxed_in": "r²SCAN", "starting_structure": "a calculated one from the Materials Project"}, "ground_state": {"method": "r²SCAN", "program": "dft", "energy_above_hull_meV_per_atom": 101, "magnetic_order": "none"}, "notes_on_the_results": {"notes": ["By Löwdin's projections in the DFT code, Au's d orbitals hold 9.65 electrons, and dxy + dx²−y² − (dxz + dyz)/2 − dz² is −0.07, with z along the axis of Vzz. These counts move charge from anions to cations, so they compare only between sites with like neighbours, and to about 0.03 electron. A positive imbalance makes Vzz more positive, but uneven p orbitals, which aren't counted, often outweigh it.", "The gradient at Au is less sure than the known error says. Those of linear gold(I) were 11 to 38% too small, and those of square-planar gold(III) up to 1.9 mm/s off, most of all where the measured one is near zero.", "At La and Pb, a coarser mesh of k-points may change the gradient by up to a quarter, or by 0.04 × 10²¹ V/m² where it is small.", "The remaining notes are on the crystal's structure and ground state.", "The crystal lies 101 meV per atom above another structure of this formula, one built by analogy with a form of GdAuPb, in space group F-43m."]}, "run_times": {"this_property": ["r²SCAN single point with electric field gradients (6 atoms, 2,890 k-points): 64 s on 4 vCPUs (Intel Xeon).", "r²SCAN single point with electric field gradients on a coarser k-mesh as a check (6 atoms, 1,352 k-points): 34 s on 4 vCPUs (Intel Xeon).", "r²SCAN single point (6 atoms, 600 k-points): 12 s on 4 vCPUs (AMD EPYC).", "Together these used 7.3 vCPU-minutes."]}}